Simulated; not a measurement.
{"formula": "Li2SrZnF6", "space_group": "R3", "property": "refractive index and optical absorption", "method": {"name": "r²SCAN by independent particles, moved to HSE06's gap, without excitons, local fields, phonons or spin–orbit coupling", "program": "dft", "known_error": "In our tests on 54 crystals with direct gaps over 1.2 eV, it missed the refractive index measured below the gap by 3% on average, while Abbe numbers were about a quarter too high, and absorption near the edge was often only half the measured."}, "notes": ["The onsets rest on HSE06's gap, which is too narrow in such halides, and leave out excitons, which lower a real edge and so take back part of that error. In our tests on five, that gap lay from 1.5 eV under the measured edge of absorption to 0.3 above it.", "The remaining notes are on the crystal's structure and ground state.", "The gap of a halide in r²SCAN is typically 25 to 35% too narrow, by our tests."], "structure": {"cell": {"a": 5.29, "c": 13.997}, "sites": [["Li", "3a", 0, 0, 0], ["Li", "3a", 0, 0, 0.4933], ["Sr", "3a", 0, 0, 0.2269], ["Zn", "3a", 0, 0, 0.7018], ["F", "9b", 0.0011, 0.3525, 0.7582], ["F", "9b", 0.0152, 0.5717, 0.2645]], "relaxed_in": "r²SCAN", "starting_structure": "a calculated one from the Alexandria database"}, "values": {"refractive_index_at_long_wavelengths": 1.46, "electronic_permittivity": 2.14, "refractive_index_at_589_nm": 1.47, "refractive_index_at_589_nm_by_polarisation": {"across c": 1.47, "along c": 1.46}, "birefringence_at_long_wavelengths": 0.014, "birefringence_at_589_nm": 0.014, "abbe_number": 100, "onset_of_direct_absorption_at_1_per_μm_eV": 8.5, "onset_above_band_gap_eV": 0.64, "onset_of_direct_absorption_at_10_per_μm_eV": 8.98, "direct_absorption_at_589_nm_per_μm": 0, "efficiency_of_an_ideal_solar_cell_0.5_μm_thick_by_direct_absorption_percent": 0.0}, "ground_state": {"method": "r²SCAN", "program": "dft", "energy_above_hull_meV_per_atom": 61, "magnetic_order": "none"}, "notes_on_the_results": {"notes": ["Every transition is moved up by 1.67 eV, which makes the least direct gap 7.92 eV, as in HSE06. The band gap in HSE06 is 7.86 eV, and without phonons nothing is absorbed between the two.", "The transition across r²SCAN's least direct gap, at Γ, is weak: its Kane energy 2|p|²/m is 0.20 eV, as a mean over polarisations (0.30 across c and 0.00 along c). That is summed over the 2 transitions within about 0.03 eV of the lowest. The first transition at that point whose mean Kane energy is 1 eV or more lies 0.61 eV higher.", "Direct absorption that is under 1 per μm, but can still matter in a thick piece, begins at the least direct gap of 7.92 eV.", "Some polarisation reaches 1 per μm at 8.34 eV, and at 8.52 eV all of them do, a spread of 0.18 eV. By axis, it is first reached at 8.34 eV across c and 8.52 eV along c.", "Up to 15 eV, the mean ε₂, smoothed by 0.1 eV, has peaks of 0.96 at 10.5 eV, 2.2 at 12.7 eV and 2.1 at 13.6 eV."]}, "run_times": {"this_property": ["HSE06 single point with band energies (10 atoms, 4×4×4 k-mesh, bands at 1 k-point): 12 s on 16 vCPUs (Intel Xeon).", "r²SCAN single point with independent-particle optics (10 atoms, 162 k-points, 81-point k-mesh for the optics, 69 bands, k·p interpolation between the k-points): 54 s on 4 vCPUs (Intel Xeon).", "r²SCAN single point with independent-particle optics (10 atoms, 162 k-points, 1 k-point for the optics, 25 empty bands): 21 s on 4 vCPUs (Intel Xeon).", "Together these used 8.2 vCPU-minutes."]}}